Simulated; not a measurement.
{"formula": "TiTaO4", "space_group": "Cmmm", "property": "altermagnetism and spin splitting", "method": {"name": "r²SCAN+U (U = 1.4 eV on Ti)", "program": "dft", "known_error": "Its classing of a given order agreed with a second analysis for all 137 antiferromagnets in our tests, so it is as sure as the calculated order and structure."}, "notes": ["These values belong to the calculated collinear order, which may well not be the real one, and another order would have others.", "The values leave out spin–orbit coupling.", "The remaining notes are on the crystal's structure and ground state.", "r²SCAN+U can choose the wrong magnetic order, or give one to a crystal that really has none.", "A U can give moments to a compound with one d electron that really has none, as it does the metal SrVO₃, and VO₂, whose ions really pair."], "caution": "The crystal's structure or ground state is in some doubt; see the notes after the results.", "structure": {"cell": {"a": 6.553, "b": 6.788, "c": 3.091}, "sites": [["Ti", "2a", 0, 0, 0], ["Ta", "2c", 0.5, 0, 0.5], ["O", "4h", 0.1991, 0, 0.5], ["O", "4i", 0, 0.3118, 0]], "relaxed_in": "r²SCAN+U (U = 1.4 eV on Ti)", "starting_structure": "a calculated one from the Alexandria database"}, "values": {"is_altermagnet": false, "largest_spin_moment_within_a_sphere_μB": 0.69}, "ground_state": {"method": "r²SCAN+U", "program": "dft", "energy_above_hull_meV_per_atom": 45, "magnetic_order": "antiferromagnetic"}, "notes_on_the_results": {"notes": ["In the calculated order, spins are opposed in all of the Ti–Ti pairs at 3.09 Å. The real crystal's pattern can be another.", "It isn't an altermagnet, since a translation takes one spin's atoms to the other's, which makes the two spins' bands the same at every k-point. None of the orders that were searched is one.", "The remaining notes are on the crystal's structure and ground state.", "The crystal lies 45 meV per atom above another structure of this formula, one from the Materials Project in space group I4_1md."]}}